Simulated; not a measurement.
{"formula": "CsInCl3", "space_group": "I4/m", "property": "relaxed structure and ground state", "method": {"name": "AM05", "program": "VASP 6.6.1", "in_general": "The crystal is relaxed with density functional theory in VASP, a plane-wave PAW code, using AM05, a GGA functional, with spin. DFT starts from a learned potential's guess (PET-MAD or PET-OMat) where that lies near the starting structure, and from the starting structure too where the guess goes far. A few collinear magnetic orders are tried wherever a moment survives, and the relaxation keeps the starting symmetry unless such an order lowers it. All this is at 0 K, for perfectly ordered crystals, without zero-point energy, spin–orbit coupling, a Hubbard U or long-range dispersion forces. VASP gives the energies, forces and stresses, and our own optimiser moves the atoms and the cell, with the stress corrected for the finite cutoff."}, "structure": {"cell": {"a": 17.385, "c": 11.131}, "sites": [["Cs", "4d", 0, 0.5, 0.25], ["Cs", "16i", 0.1004, 0.2003, 0.2491], ["In", "2a", 0, 0, 0], ["In", "2b", 0, 0, 0.5], ["In", "8h", 0.0998, 0.6999, 0], ["In", "8h", 0.2005, 0.4004, 0], ["Cl", "4e", 0, 0, 0.2713], ["Cl", "8h", 0.0762, 0.8442, 0], ["Cl", "8h", 0.0445, 0.3238, 0], ["Cl", "8h", 0.1233, 0.5556, 0], ["Cl", "8h", 0.2441, 0.7236, 0], ["Cl", "8h", 0.3553, 0.4789, 0], ["Cl", "16i", 0.0999, 0.6999, 0.2287]], "relaxed_in": "AM05", "starting_structure": "a calculated one from the Open Quantum Materials Database", "before_relaxation": {"space_group": "I4/m", "cell": {"a": 17.144, "c": 11.125}, "sites": [["Cs", "4d", 0, 0.5, 0.25], ["Cs", "16i", 0.1081, 0.2121, 0.2206], ["In", "2a", 0, 0, 0], ["In", "2b", 0, 0, 0.5], ["In", "8h", 0.0928, 0.6943, 0], ["In", "8h", 0.244, 0.4163, 0], ["Cl", "4e", 0, 0, 0.2711], ["Cl", "8h", 0.0482, 0.8363, 0], ["Cl", "8h", 0.0486, 0.351, 0], ["Cl", "8h", 0.1374, 0.5544, 0], ["Cl", "8h", 0.2351, 0.7421, 0], ["Cl", "8h", 0.3642, 0.5626, 0], ["Cl", "16i", 0.0942, 0.6995, 0.2325]]}}, "values": {"volume_Å3_per_atom": 33.64, "density_g_per_cm3": 3.5, "band_gap_eV": 1.66, "magnetic_order": "none"}, "notes_on_the_results": {"notes": ["Relaxed CsInCl₃: space group I4/m, 50 atoms in the primitive cell, 33.64 Å³ per atom, 3.50 g/cm³", "Neighbours: Cs1 and Cs2 have 12 Cl at 3.63 to 4.25 Å [distorted CsCl₁₂ cuboctahedron]. In1 and In4 have 6 Cl at 3.01 to 3.02 Å [InCl₆ octahedron]. In2 and In3 have 6 Cl at 2.54 to 2.55 Å [InCl₆ octahedron]. Cl1 and Cl7 have 2 In (1 at 2.55 and 1 at 3.02 Å) (180° apart) and 4 Cs at 3.89 to 3.90 Å. Cl2, Cl3, Cl4, Cl5 and Cl6 have 2 In (1 at 2.54 and 1 at 3.01 to 3.02 Å) (161 to 163° apart) and 4 Cs (2 at 3.63 to 3.65 and 2 at 4.20 to 4.25 Å).", "DFT ends in this structure from a learned potential's guess, which lay near the starting structure.", "Elemental Cl couldn't be calculated in AM05, so there is no formation energy.", "Magnetism: no moments survive from a start with parallel spins.", "Band gap (AM05): 1.66 eV. Whether it is direct is left open, since the calculated cell is nearly 5 copies of a smaller one, whose bands it folds together."]}, "run_times": {"this_calculation": ["The learned potential PET-MAD, first guess at the structure, which DFT may not use (50 atoms): 18 s on 4 vCPUs (AMD EPYC).", "VASP, AM05 single point (50 atoms, 4 k-points, spin-polarised, light settings): 10 min on 32 vCPUs (Intel Xeon).", "The learned potential PET-OMat, finite-difference Hessian to precondition DFT's relaxation, 3 runs (50 atoms): 14 to 17 s each on 4 vCPUs, summing to 45 s.", "VASP, AM05 relaxation, 3 runs (50 atoms): from 39 min (3×3×3 k-mesh, 3 steps) to 2.8 h (4 k-points, 18 steps) on 32 vCPUs, summing to 4.2 h.", "VASP, AM05 single point with band energies (50 atoms, 2×2×2 k-mesh, bands at 128 k-points): 5.1 h on 32 vCPUs (AMD EPYC).", "Together these used 305 vCPU-hours."]}}